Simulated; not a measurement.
{"formula": "ScOF", "space_group": "P2_1/c", "property": "electronic permittivity and Born charges", "method": {"name": "HSE06 perturbation theory, with the ions held, on the structure from r²SCAN", "program": "dft", "known_error": "In our tests of HSE06 on 19 crystals without moments, the electronic permittivity was typically 2% from the measured one, and at worst 35% too low."}, "notes": ["The indices and the reflectance, at normal incidence, hold well below the gap and above the vibrations, and the polarisability is by Clausius and Mossotti's relation. A single permittivity is a mean over directions, and the single index and the reflectance follow from the mean electronic permittivity. The principal indices are listed lowest first, and the birefringence is their spread.", "Tensors have x along a and y in the plane of a and b, and a Born tensor is that of the atom at its site's listed position, with a row for each direction of the field.", "The structure's stability wasn't tested in HSE06.", "The remaining notes are on the crystal's structure and ground state.", "The gap in r²SCAN is typically 20 to 30% too narrow, by our tests."], "structure": {"cell": {"a": 5.267, "b": 4.924, "c": 5.694, "beta": 91.53}, "sites": [["Sc", "4e", 0.2168, 0.0095, 0.3249], ["O", "4e", 0.0784, 0.2278, 0.5948], ["F", "4e", 0.4266, 0.7225, 0.1176]], "relaxed_in": "r²SCAN", "starting_structure": "a calculated one from the Materials Project"}, "values": {"electronic_permittivity": 3.1, "refractive_index": 1.76, "principal_refractive_indices": [1.696, 1.779, 1.803], "birefringence": 0.108, "reflectance_below_the_gap": 0.076, "electronic_polarisability_Å3_per_formula_unit": 3.62, "electronic_permittivity_tensor": [[2.89, 0, -0.07], [0, 3.16, 0], [-0.07, 0, 3.24]], "born_charges_e": [{"site": "Sc", "mean": 3.66, "tensor": [[3.41, -0.03, -0.11], [0.01, 3.73, -0.34], [-0.15, -0.07, 3.83]]}, {"site": "O", "mean": -2.28, "tensor": [[-1.74, -0.4, 0.17], [-0.72, -2.46, -0.72], [0.12, -0.97, -2.64]]}, {"site": "F", "mean": -1.38, "tensor": [[-1.67, 0.37, -0.06], [0.28, -1.27, -0.4], [0.03, -0.38, -1.19]]}]}, "ground_state": {"method": "r²SCAN", "program": "dft", "energy_above_hull_meV_per_atom": 70, "magnetic_order": "none"}, "notes_on_the_results": {"notes": ["The remaining notes are on the crystal's structure and ground state.", "The crystal lies 70 meV per atom above another structure of this formula, one from the Materials Project in space group P2_1/c too but with its atoms arranged differently."]}, "run_times": {"this_property": ["HSE06 single point (12 atoms, 3×3×3 k-mesh): 10 s on 16 vCPUs (AMD EPYC).", "HSE06 DFPT permittivity and Born charges with their ground state (12 atoms, 3×3×3 k-mesh): 2.6 min on 16 vCPUs (AMD EPYC).", "Together these used 45 vCPU-minutes."]}}